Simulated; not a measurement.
{"formula": "NaFe4Mo5O20", "space_group": "P-1", "property": "orbital make-up of the electronic states", "method": {"name": "r²SCAN+U (U = 2.5 eV on Fe and 2.7 eV on Mo), with Löwdin's projections of the states", "program": "our DFT code", "known_error": "In our tests on eleven compounds of Cr to Ni, VASP's U, which acts on other orbitals than our DFT code's, gave the d states 1 to 9 points more of the valence edge, in one made the lowest empty state another band's, and moved the d states' centre up by up to 0.4 eV and the anion's p down by up to 0.6 in the five where those were compared, while another choice of orbitals often changes a share by 10 to 60% of itself."}, "notes": ["Our DFT code projects the states on free atoms' orbitals, made orthogonal by Löwdin's method, and our own script averages over energy, so counts and shares are approximate.", "A shell's centre is the mean energy of the middle 80% of its filled states, over all its element's atoms, and its marks are the means around their 10% and 90% points. Its count includes its share of the bonds, so a formally empty shell has one too.", "What a shell has below the lowest energy that is counted, as in the 2s bands of N, O and F, is left out, so its count can be short.", "Energies are from the valence-band top, and states are counted down to −12 eV. A shell may have gaps between its marks, so its centre is a mean and needn't be a level. Weight in a distant band can pull a mark far out, and the centre too.", "The U lowers the filled states of the shell that it acts on and raises the empty ones, so these figures depend on its size.", "The shares of the highest filled and the lowest empty state are means over any states that are degenerate with them. Those within 0.3 eV can differ, since a flatter band nearby can outweigh that state.", "The rest of the states lies in shells that aren't named, such as most elements' outer s, or in no orbital, as between the atoms. Most metals' empty p shells aren't projected on, so their neighbours' counts and shares take in part of that weight.", "The remaining notes are on the crystal's structure and ground state.", "In our tests on oxides, the gap in r²SCAN with a U missed measured ones by 0.5 eV on average, and was about as often too wide as too narrow.", "r²SCAN+U can choose the wrong magnetic order, or give one to a crystal that really has none."], "caution": "The crystal's structure or ground state is in some doubt; see the notes after the results.", "structure": {"cell": {"a": 6.935, "b": 7.042, "c": 18.01, "alpha": 86.48, "beta": 88.05, "gamma": 78.77}, "sites": [["Na", "2i", 0.1472, 0.339, 0.2646], ["Fe", "2i", 0.1726, 0.0782, 0.1081], ["Fe", "2i", 0.1937, 0.8331, 0.4885], ["Fe", "2i", 0.2231, 0.5718, 0.8735], ["Fe", "2i", 0.2328, 0.303, 0.7321], ["Mo", "2i", 0.2287, 0.8263, 0.2825], ["Mo", "2i", 0.2562, 0.5384, 0.0853], ["Mo", "2i", 0.265, 0.0628, 0.9074], ["Mo", "2i", 0.2546, 0.3156, 0.528], ["Mo", "2i", 0.3122, 0.7815, 0.6914], ["O", "2i", 0.067, 0.6653, 0.2634], ["O", "2i", 0.086, 0.3907, 0.1247], ["O", "2i", 0.1249, 0.1344, 0.5003], ["O", "2i", 0.1446, 0.8749, 0.8823], ["O", "2i", 0.1844, 0.0393, 0.2223], ["O", "2i", 0.1738, 0.7828, 0.1042], ["O", "2i", 0.2058, 0.7999, 0.6049], ["O", "2i", 0.1848, 0.8953, 0.3731], ["O", "2i", 0.1796, 0.1277, 0.9965], ["O", "2i", 0.1925, 0.5412, 0.4773], ["O", "2i", 0.2062, 0.5993, 0.7492], ["O", "2i", 0.2304, 0.279, 0.8444], ["O", "2i", 0.2136, 0.3525, 0.6247], ["O", "2i", 0.2703, 0.5203, 0.989], ["O", "2i", 0.2609, 0.0158, 0.7298], ["O", "2i", 0.4375, 0.2906, 0.3201], ["O", "2i", 0.4778, 0.7125, 0.272], ["O", "2i", 0.4848, 0.0318, 0.093], ["O", "2i", 0.4812, 0.4537, 0.1305], ["O", "2i", 0.4965, 0.7771, 0.4844]], "relaxed_in": "r²SCAN+U (U = 2.5 eV on Fe and 2.7 eV on Mo)", "starting_structure": "a measured one from the Crystallography Open Database"}, "values": {"filled_shells": {"Fe 3d": {"electrons_per_atom": 6.0, "centre_eV": -4.49, "lower_mark_eV": -8.3, "upper_mark_eV": -0.9}, "Mo 4d": {"electrons_per_atom": 3.4, "centre_eV": -5.84, "lower_mark_eV": -7.0, "upper_mark_eV": -4.1}, "O 2p": {"electrons_per_atom": 4.8, "centre_eV": -4.34, "lower_mark_eV": -6.6, "upper_mark_eV": -2.5}}, "shares_within_0.3_eV_of_the_valence_band_top_percent": {"Fe 3d": 87, "O 2p": 8, "Mo 4d": 4, "the rest": 1}, "shares_within_0.3_eV_of_the_conduction_band_bottom_percent": {"Fe 3d": 83, "O 2p": 8, "Mo 4d": 7, "the rest": 1}, "shares_of_the_highest_filled_state_percent": {"Fe 3d": 87, "O 2p": 8, "Mo 4d": 4, "the rest": 1}, "shares_of_the_lowest_empty_state_percent": {"Fe 3d": 84, "Mo 4d": 9, "O 2p": 6, "the rest": 1}}, "ground_state": {"method": "r²SCAN+U", "program": "our DFT code", "energy_above_hull_meV_per_atom": 9, "magnetic_order": "antiferromagnetic"}, "notes_on_the_results": {"notes": ["The remaining notes are on the crystal's structure and ground state.", "The crystal's relaxation moved far from the starting structure.", "The electrons with a U may settle in several states, and this is the lowest that a search found in this cell."]}, "run_times": {"this_property": ["Our DFT code, r²SCAN+U single point with density of states (120 atoms, 45 k-points, 160-point k-mesh for the density of states, spin-polarised): 1.8 h on 32 vCPUs (Intel Xeon)."]}}